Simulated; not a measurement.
{"formula": "Cd4Be3Si3O12Te", "space_group": "P-43n", "property": "relaxed structure and formation energy", "method": {"name": "r²SCAN", "program": "dft", "known_error": "On oxides and halides in our tests, it missed measured formation enthalpies by 0.07 eV per atom and volumes by 1% on average. Its competing phases and elements may have used any of our builds. Put on one zero, their energies agreed within 0.13 meV per atom in nine of ten, but about one magnetic run in fifty ended in another state."}, "notes": ["A learned potential took the relaxation's first steps, and DFT finished it. No distortion of lower symmetry was looked for, except any that an order of spins or orbitals brings, so the crystal may be unstable against one.", "The values with spin–orbit coupling rest on a further run, with no atom moved. All the others leave it out.", "The hull is built from a list of measured and predicted phases of these elements, in the same method. Most of those were relaxed by a learned potential and then loosely by DFT, which in a few left the potential's cell as it was.", "Our list of phases has no other structure of this formula, so none was compared.", "The gap in r²SCAN is typically 20 to 30% too narrow, by our tests.", "With spin–orbit coupling a gap in r²SCAN is usually too narrow, so it needn't be nearer the real one than the gap without."], "caution": "Some of these results are doubtful; see the notes after them.", "values": {"formation_energy_eV_per_atom": -2.397, "energy_above_hull_meV_per_atom": 0, "cohesive_energy_eV_per_atom": 5.27, "band_gap_eV": 3.47, "gap_is_direct": true, "least_direct_gap_eV": 3.47, "density_g_per_cm3": 4.61, "volume_Å3_per_atom": 13.78, "magnetic_order": "none", "formation_energy_with_spin_orbit_eV_per_atom": -2.395, "band_gap_with_spin_orbit_eV": 3.36, "least_direct_gap_with_spin_orbit_eV": 3.36, "dimensions_of_bonding": 3, "is_polar": false, "nearest_neighbours_Å": {"Be–O": 1.63, "Si–O": 1.63, "Cd–O": 2.22, "Cd–Te": 2.76}, "neighbours": {"Cd": "6 O (3 at 2.22 and 3 at 2.95 Å) and 1 Te at 2.76 Å [CdO₃Te tetrahedron, angles 106 to 113°]", "Be": "4 O at 1.63 Å [BeO₄ tetrahedron, angles 107 to 114°]", "Si": "4 O at 1.63 Å [SiO₄ tetrahedron, angles 107 to 114°]", "O": "1 Si at 1.63 Å, 1 Be at 1.63 Å and 2 Cd at 2.22 and 2.95 Å", "Te": "4 Cd at 2.76 Å"}, "shortest_distances_of_other_pairs_Å": {"Be–Si": 3.04, "Cd–Be": 3.18, "Cd–Si": 3.18}, "lowest_mixture_of_other_formulas": [{"formula": "Be2SiO4", "space_group": "R-3", "share_of_atoms": 0.457, "formation_energy_eV_per_atom": -3.012, "structure_is_from": "the Materials Project"}, {"formula": "Cd2SiO4", "space_group": "Fddd", "share_of_atoms": 0.457, "formation_energy_eV_per_atom": -2.073, "structure_is_from": "the Materials Project"}, {"formula": "CdTe", "space_group": "F-43m", "share_of_atoms": 0.087, "formation_energy_eV_per_atom": -0.568, "structure_is_from": "the Materials Project"}], "energy_above_that_mixture_meV_per_atom": -26}, "structure": {"cell": {"a": 8.591}, "sites": [["Cd", "8e", 0.1857, 0.1857, 0.1857], ["Be", "6c", 0.25, 0.5, 0], ["Si", "6d", 0.25, 0, 0.5], ["O", "24i", 0.0626, 0.3538, 0.6464], ["Te", "2a", 0, 0, 0]], "relaxed_in": "r²SCAN", "before_relaxation": {"source": "a calculated one from the Materials Project", "space_group": "P-43n", "cell": {"a": 8.603}, "sites": [["Cd", "8e", 0.1854, 0.1854, 0.1854], ["Be", "6c", 0.25, 0.5, 0], ["Si", "6d", 0.25, 0, 0.5], ["O", "24i", 0.0624, 0.354, 0.6463], ["Te", "2a", 0, 0, 0]]}}, "notes_on_the_results": {"notes": ["Through its 6 O and 1 Te, Cd shares edges with 3 Be and 3 Si, and corners with 9 Cd. Through its 4 O, Be shares edges with 4 Cd, and corners with 4 Si. Through its 4 O, Si shares edges with 4 Cd, and corners with 4 Be.", "The formation energy is relative to hcp Cd, hcp Be, diamond Si, O₂ molecules and trigonal Te.", "The relaxed crystal is itself among the listed phases, one from the Materials Project, and the Materials Project or the COD lists a sample in its space group.", "No moments survive from a start with parallel spins.", "The band gap is direct, at Γ. The valence bands are as high at R, to within 0.01 eV.", "Its band edges weren't searched for again with spin–orbit coupling, so its gap with that may be too wide."]}, "run_times": {"relaxation_and_ground_state": ["The learned potential PET-MAD, first guess at the structure, which DFT may not use (46 atoms): 16 s on 4 vCPUs (AMD EPYC).", "r²SCAN single point (46 atoms, 3×3×3 k-mesh, spin-polarised): 14 s on 16 vCPUs (AMD EPYC).", "r²SCAN single point, 2 runs (46 atoms): 22 s (3×3×3 k-mesh) and 38 s (54 k-points) on 4 vCPUs (AMD EPYC).", "r²SCAN relaxation (46 atoms, 3×3×3 k-mesh, 4 steps): 16 s on 16 vCPUs (AMD EPYC).", "r²SCAN single point with band energies, 3 runs (46 atoms, 3×3×3 k-mesh): from 16 s (bands at 10 k-points) to 22 s (bands at 16 k-points) on 16 vCPUs (AMD EPYC), summing to 58 s.", "r²SCAN+SOC single point with band energies (46 atoms, 3×3×3 k-mesh, bands at 8 k-points): 40 s on 16 vCPUs (AMD EPYC).", "Together these used 39 vCPU-minutes."]}}